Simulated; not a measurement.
{"formula": "HgIn2Se4", "space_group": "I-4", "property": "the gap and the moments in HISS, a hybrid with two range separations", "method": {"name": "a middle-range hybrid, starting from the crystal as relaxed in r²SCAN+rVV10", "program": "dft", "run_in": "HISS", "in_general": "HISS has exact exchange only at middle range (Lucero et al., 2012). Spin–orbit coupling and zero-point motion are left out. Allowing for those, in our tests it usually beat HSE06 in main-group semiconductors above 1.5 eV (tetrahedral ones mostly within 0.3), copper and silver halides, and wide-gap ionic crystals, though there it stays too narrow. Narrower gaps were too wide, and transition-metal oxides' by up to 3 eV. The DFT code gives the levels and the moments, and our own scripts find the band edges among them.", "caveats": ["The authors of HISS fitted its three parameters partly to the band gaps of a small set of solids, and this crystal may have been among them."]}, "notes": ["The DFT code calculated the crystal as relaxed in r²SCAN+rVV10, with no atom moved, in HISS, which has exact exchange only at middle range, on PBE: at most 36%, where two electrons are 0.8 Å apart, and none where they meet or are far apart."], "structure": {"cell": {"a": 5.877, "c": 11.575}, "sites": [["Hg", "2a", 0, 0, 0], ["In", "2b", 0, 0, 0.5], ["In", "2c", 0, 0.5, 0.25], ["Se", "8g", 0.2217, 0.2674, 0.639]], "relaxed_in": "r²SCAN+rVV10", "starting_structure": "a measured one from the Crystallography Open Database"}, "values": {"band_gap_by_HISS_in_eV": 1.76, "excess_of_the_least_direct_gap_over_the_band_gap_by_HISS_in_eV": 0}, "notes_on_the_results": {"notes": ["Band gap (HISS): 1.76 eV, direct, at Γ. r²SCAN+rVV10's own gap is 1.00 eV, and direct."]}, "run_times": {"this_calculation": ["HISS single point with band energies (7 atoms, 75 k-points, bands at 1 k-point): 69 s on 16 vCPUs (Intel Xeon)."]}}